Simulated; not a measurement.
{"formula": "Ca2LaMg2In2", "space_group": "R-3m", "property": "Bader charges", "method": {"name": "r²SCAN, with Bader's analysis of the density", "program": "our DFT code", "known_error": "In our tests on over 100 crystals, our DFT code's and VASP's mean charges of an element differed by 0.01 e in the median, and by about 0.3 e at most, in perchlorates, where our DFT code's match a calculation with all the electrons."}, "notes": ["A Bader charge is not an oxidation state: in a salt it's usually smaller, and in an alloy it also counts how the atoms share the space.", "Our own script averages the atoms' charges, and gives any maximum of the density on a bond between two like atoms of a non-metal or metalloid to those atoms.", "Electrons between the atoms, as in an electride, count as an atom's unless the density has a maximum there.", "The remaining notes are on the crystal's structure and ground state.", "r²SCAN can give a metal moments that are too large, or that the real one lacks, and can choose the wrong order."], "values": {"mean_charges_e": {"Ca": 1.22, "La": 1.19, "Mg": 1.14, "In": -2.96}, "mean_basin_volumes_Å3": {"Ca": 18.8, "La": 27.9, "Mg": 12.4, "In": 59.1}}, "structure": {"cell": {"a": 5.045, "c": 28.389}, "sites": [["Ca", "6c", 0, 0, 0.1304], ["La", "3a", 0, 0, 0], ["Mg", "6c", 0, 0, 0.4007], ["In", "6c", 0, 0, 0.2609]], "relaxed_in": "r²SCAN", "starting_structure": "a calculated one from the Alexandria database"}, "ground_state": {"method": "r²SCAN", "program": "our DFT code", "energy_above_hull_meV_per_atom": 56, "magnetic_order": "ferromagnetic"}, "run_times": {"this_property": ["Our DFT code, r²SCAN single point with Bader charges, 2 runs (7 atoms, 500 k-points, spin-polarised): 23 to 27 s each on 16 vCPUs (AMD EPYC)."]}}